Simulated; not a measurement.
{"material": "amorphous SiO₂/largely crystalline HfO₂ with an oxide layer of 75% Lu and 25% Ga", "family": "dipole layers between amorphous silica and largely crystalline hafnia", "design": {"dopant": "Ga", "codopant": "Lu", "share": 75}, "added_cations_1e14_per_cm2": {"Ga": 1.81, "Lu": 5.44}, "method": "Learned potentials made this structure. NEP89 quenched the two films, and PET-MAD relaxed them, and then, with every mass set to 25 u, melted the middle of the stack at 5000 K, held it at 3200 K for 4.5 ps, cooled it to 1400 K in 9 ps and then to 100 K, and relaxed it. r²SCAN at 500 eV (PAW, Γ point, dipole correction) then relaxed it for up to 12 steps, towards 0.12 eV/Å. Atoms tagged 0 stayed where the potentials put them, and those tagged 2 moved as one body. The undoped stacks' and crystalline oxides' values were calculated beforehand in the DFT code, with the same PAW files. A threshold shift is the vacuum step of a blank, which is the same stack with a layer of HfO₂, less this stack's.", "check_against_measurements": "This method missed its check: for six elements, differences between mean shifts were 0.32 V off, where 0.25 was allowed and predicting no change gives 0.44. That supports a large change's direction, and not its size. The other quantities are unchecked. No measured shift was compared for Ga. No measured shift was compared for Lu.", "limits": "There is no silicon channel, gate metal or fixed charge, and the layer was put at the interface by hand. The potentials have no explicit long-range electrostatics. PET-MAD's energies favour large dipoles more than r²SCAN's do, so it probably exaggerates differences between layers. The slab's free faces can set its gap. The melt's height is fixed by an assumed volume for each oxide, which the added thickness mostly repeats.", "note": "This is one small glass. Its step scatters from glass to glass by 0.6 to 1.2 V, depending on the layer, so only the mean of many is a prediction. A state's shares are as the DFT code divides it among the atoms, and another division would give other shares.", "zero_of_the_shifts": "The blank only adds HfO₂ to HfO₂, which should shift nothing, yet its vacuum step lies 0.26 ± 0.05 V from that of the stack with no layer, for an unknown cause. So the zero of these shifts is unsure by about that much, and those from the blank were mostly more negative than the measured ones. This layer's mean shift is negative from the blank and positive from the stack with no layer, so the calculation doesn't show which way it moves a threshold.", "threshold_shift_of_all_cells_V": {"mean": -0.138, "standard_error": 0.07, "cells": 128, "mean_from_the_stack_with_no_layer": 0.127}, "r2SCAN": {"vacuum_step_hafnia_less_silica_eV": 0.235, "slab_gap_eV": 3.674, "highest_filled_state_shares": {"O": 0.95, "Si": 0.0, "Hf": 0.05, "Ga": 0.0, "Lu": 0.0}, "lowest_empty_state_shares": {"O": 0.65, "Si": 0.18, "Hf": 0.03, "Ga": 0.07, "Lu": 0.07}, "threshold_shift_V": -1.524, "largest_force_left_eV_per_angstrom": 0.814, "dopants": {"Ga": {"effective_coordination_number": 4.21, "oxygen_bond_angstrom": 1.869, "share_of_its_oxygens_on_Si": 0.22, "share_of_its_oxygens_on_Hf": 0.67}, "Lu": {"effective_coordination_number": 4.88, "oxygen_bond_angstrom": 2.182, "share_of_its_oxygens_on_Si": 0.5, "share_of_its_oxygens_on_Hf": 0.54}}, "Si_O_Si_bridges": 41, "oxygens_on_one_Si": 14, "O_O_bonds": 0}, "structure_from_the_learned_potentials": {"cell_angstrom": [10.5, 10.5, 29.0], "elements": "O O O Si O Si Si Si Si O O O Si O O Si O O Si O Si O O Si O Si O Si O Si O O O O O Si O O Si O Si O O O O O O Si O O O O O O O Si O Si Si Si Si O Si O O O O O Si O O O O Hf O Hf Hf O O O O O O O O O Hf Hf O O O Hf O Hf O O O O Hf O Hf O O O Hf O Hf Hf O O O O Hf Hf Hf O Hf Hf O Hf O O O Hf Hf Hf O O O Hf O Hf O O O O O O O O Hf O O O O Ga Lu O Lu Lu Lu Lu O O O O O Ga O Lu O O O O", "tags": "10100111100101111100001100001000111111010101001000010001111010110101010022122122122221112121112222212211211121221221111211112212122111212111122211111111111111111111", "positions_angstrom": [[1.215, 4.277, 10.534], [8.64, 5.703, 7.639], [2.238, 9.834, 9.238], [5.654, 4.928, 6.83], [6.681, 10.021, 8.939], [6.058, 1.008, 9.247], [5.425, 6.323, 18.028], [5.237, 8.37, 14.47], [1.986, 4.952, 9.319], [6.353, 4.644, 8.276], [8.553, 8.902, 7.521], [4.83, 5.152, 19.016], [1.719, 0.686, 8.62], [7.937, 3.213, 12.361], [1.262, 7.855, 10.541], [8.961, 10.035, 11.623], [4.713, 0.908, 10.15], [5.214, 1.168, 12.704], [2.967, 1.622, 6.051], [2.766, 3.223, 5.74], [8.082, 9.222, 9.018], [2.188, 3.916, 8.109], [8.135, 7.8, 9.766], [3.991, 1.181, 11.599], [8.873, 7.211, 5.492], [7.969, 4.474, 8.486], [9.904, 9.843, 5.48], [2.728, 4.519, 6.694], [1.826, 4.862, 14.266], [0.227, 0.651, 6.021], [0.451, 7.987, 6.862], [4.494, 1.259, 5.558], [0.586, 2.942, 12.39], [9.001, 10.205, 9.994], [8.194, 4.436, 10.076], [2.495, 8.294, 9.555], [3.16, 2.642, 11.496], [3.511, 5.291, 9.825], [8.563, 2.838, 6.098], [7.297, 1.494, 14.399], [8.208, 5.837, 6.068], [7.07, 2.022, 10.053], [2.876, 1.287, 7.645], [7.506, 10.405, 12.26], [8.455, 3.114, 7.712], [5.592, 3.574, 5.964], [2.838, 0.15, 11.939], [9.53, 8.482, 6.308], [0.432, 0.506, 7.637], [6.58, 5.996, 6.021], [1.726, 0.815, 5.359], [4.421, 8.363, 13.018], [4.114, 5.325, 6.955], [0.811, 6.047, 8.648], [7.326, 1.817, 5.683], [4.692, 5.21, 10.977], [5.661, 6.567, 10.985], [6.489, 0.454, 13.41], [4.464, 7.398, 11.753], [1.43, 6.865, 7.396], [7.217, 3.366, 10.97], [1.761, 5.754, 6.245], [1.569, 2.742, 11.102], [1.303, 1.685, 9.88], [8.563, 4.352, 5.413], [1.471, 9.372, 14.347], [5.712, 1.647, 7.797], [3.773, 8.169, 10.521], [5.797, 2.002, 6.226], [9.568, 8.585, 12.028], [2.737, 7.598, 8.026], [9.898, 2.016, 5.717], [8.226, 2.907, 21.828], [9.7, 9.906, 23.212], [4.998, 7.81, 18.599], [9.701, 2.906, 23.212], [1.862, 8.156, 22.109], [7.22, 8.148, 20.047], [0.495, 4.654, 23.58], [2.975, 6.406, 21.825], [1.761, 1.034, 19.914], [5.696, 6.408, 21.631], [8.554, 1.158, 23.641], [3.303, 4.656, 23.639], [8.224, 6.41, 21.828], [9.819, 4.143, 14.638], [5.898, 3.077, 19.395], [3.41, 8.453, 17.533], [0.495, 8.157, 23.583], [9.071, 3.272, 18.311], [5.695, 9.907, 21.631], [6.118, 9.747, 19.3], [7.143, 9.595, 17.659], [0.707, 6.542, 19.33], [0.449, 2.906, 21.624], [5.743, 1.156, 23.588], [2.977, 2.907, 21.824], [8.555, 8.159, 23.641], [4.449, 2.905, 23.215], [1.626, 4.729, 19.816], [7.112, 1.158, 22.116], [3.302, 1.157, 23.638], [2.933, 1.03, 16.252], [8.848, 7.047, 15.89], [7.114, 4.658, 22.114], [6.118, 7.014, 14.398], [3.003, 4.695, 18.235], [0.517, 9.874, 19.502], [0.446, 9.905, 21.625], [6.124, 2.828, 17.454], [0.447, 6.407, 21.626], [8.556, 4.659, 23.64], [8.775, 8.689, 17.044], [7.11, 8.158, 22.118], [1.864, 4.655, 22.109], [0.461, 1.865, 15.096], [1.04, 3.697, 15.912], [2.955, 1.25, 18.184], [1.754, 9.795, 17.747], [4.446, 9.906, 23.215], [2.38, 6.752, 18.046], [7.11, 4.593, 20.049], [9.678, 0.812, 19.427], [6.365, 2.969, 15.531], [1.863, 1.157, 22.108], [9.7, 6.407, 23.212], [1.635, 8.2, 20.064], [5.744, 4.656, 23.585], [0.498, 5.106, 17.222], [4.447, 6.405, 23.215], [5.698, 2.906, 21.63], [1.176, 0.121, 15.756], [9.344, 5.923, 19.232], [4.255, 10.169, 18.532], [3.302, 8.156, 23.637], [1.298, 2.569, 17.829], [0.494, 1.158, 23.58], [6.573, 1.178, 19.877], [3.882, 2.853, 18.971], [9.795, 10.062, 16.223], [10.478, 2.593, 19.388], [2.974, 9.907, 21.825], [8.223, 9.908, 21.828], [5.742, 8.156, 23.59], [5.665, 3.95, 11.06], [7.673, 6.374, 19.77], [9.38, 2.159, 13.598], [7.487, 4.525, 15.575], [1.2, 9.487, 12.356], [8.105, 6.045, 14.25], [9.762, 6.931, 10.685], [8.831, 5.055, 17.276], [10.009, 8.332, 18.573], [4.544, 6.06, 16.714], [4.999, 3.691, 14.444], [4.147, 8.473, 15.678], [2.973, 4.041, 16.376], [0.384, 4.712, 13.176], [7.033, 6.305, 17.945], [3.875, 5.313, 14.781], [10.068, 0.498, 12.328], [9.67, 5.897, 12.539], [6.102, 9.739, 14.405], [3.838, 5.885, 12.293]]}, "structure_after_r2SCAN": {"cell_angstrom": [10.5, 10.5, 29.0], "elements": "O O O Si O Si Si Si Si O O O Si O O Si O O Si O Si O O Si O Si O Si O Si O O O O O Si O O Si O Si O O O O O O Si O O O O O O O Si O Si Si Si Si O Si O O O O O Si O O O O Hf O Hf Hf O O O O O O O O O Hf Hf O O O Hf O Hf O O O O Hf O Hf O O O Hf O Hf Hf O O O O Hf Hf Hf O Hf Hf O Hf O O O Hf Hf Hf O O O Hf O Hf O O O O O O O O Hf O O O O Ga Lu O Lu Lu Lu Lu O O O O O Ga O Lu O O O O", "tags": "10100111100101111100001100001000111111010101001000010001111010110101010022122122122221112121112222212211211121221221111211112212122111212111122211111111111111111111", "positions_angstrom": [[1.282, 4.26, 10.558], [8.64, 5.703, 7.639], [2.138, 9.807, 9.258], [5.654, 4.928, 6.83], [6.681, 10.021, 8.939], [6.088, 1.017, 9.255], [5.77, 5.72, 17.745], [5.394, 8.156, 14.201], [2.004, 4.947, 9.323], [6.353, 4.644, 8.276], [8.553, 8.902, 7.521], [5.173, 4.389, 18.474], [1.719, 0.686, 8.62], [7.976, 3.319, 12.417], [1.38, 7.733, 10.525], [8.943, 9.891, 11.55], [4.746, 0.915, 10.15], [5.216, 1.014, 12.736], [2.967, 1.622, 6.051], [2.766, 3.223, 5.74], [8.082, 9.222, 9.018], [2.188, 3.916, 8.109], [8.166, 7.784, 9.738], [4.012, 1.134, 11.597], [8.873, 7.211, 5.492], [7.969, 4.474, 8.486], [9.904, 9.843, 5.48], [2.728, 4.519, 6.694], [2.053, 4.593, 14.042], [0.227, 0.651, 6.021], [0.451, 7.987, 6.862], [4.494, 1.259, 5.558], [0.585, 2.808, 12.334], [9.051, 10.182, 9.94], [8.224, 4.422, 10.068], [2.54, 8.285, 9.518], [3.208, 2.607, 11.511], [3.548, 5.252, 9.76], [8.563, 2.838, 6.098], [7.398, 1.233, 14.133], [8.208, 5.837, 6.068], [7.122, 1.997, 10.09], [2.876, 1.287, 7.645], [7.409, 10.098, 12.047], [8.455, 3.114, 7.712], [5.592, 3.574, 5.964], [2.829, 0.127, 11.86], [9.53, 8.482, 6.308], [0.432, 0.506, 7.637], [6.58, 5.996, 6.021], [1.726, 0.815, 5.359], [4.794, 8.461, 12.687], [4.114, 5.325, 6.955], [0.811, 6.047, 8.648], [7.326, 1.817, 5.683], [4.768, 5.204, 10.862], [5.752, 6.525, 10.692], [6.517, 0.169, 13.273], [4.655, 7.437, 11.5], [1.43, 6.865, 7.396], [7.27, 3.356, 10.997], [1.761, 5.754, 6.245], [1.618, 2.703, 11.103], [1.332, 1.692, 9.854], [8.563, 4.352, 5.413], [1.699, 8.905, 13.981], [5.712, 1.647, 7.797], [3.912, 8.234, 10.325], [5.797, 2.002, 6.226], [9.618, 8.462, 11.902], [2.737, 7.598, 8.026], [9.898, 2.016, 5.717], [8.554, 2.16, 21.428], [10.028, 9.159, 22.813], [5.324, 7.117, 18.52], [10.03, 2.159, 22.813], [2.19, 7.409, 21.71], [7.652, 7.435, 19.659], [0.824, 3.907, 23.181], [3.304, 5.659, 21.425], [2.124, 0.313, 19.492], [6.024, 5.661, 21.232], [8.882, 0.41, 23.242], [3.631, 3.909, 23.24], [8.552, 5.662, 21.429], [10.149, 3.81, 14.671], [6.27, 2.32, 19.004], [3.806, 7.662, 17.248], [0.823, 7.41, 23.184], [9.602, 2.602, 17.794], [6.023, 9.16, 21.232], [6.49, 9.004, 18.946], [7.427, 8.834, 17.255], [1.04, 5.812, 18.925], [0.777, 2.158, 21.225], [6.072, 0.409, 23.188], [3.306, 2.16, 21.425], [8.883, 7.412, 23.242], [4.777, 2.158, 22.815], [1.889, 3.966, 19.522], [7.441, 0.411, 21.717], [3.63, 0.41, 23.238], [3.232, 0.553, 15.894], [8.978, 6.415, 15.474], [7.442, 3.91, 21.715], [6.24, 6.795, 14.016], [3.274, 3.833, 18.0], [0.87, 9.152, 19.088], [0.774, 9.158, 21.226], [6.29, 2.128, 17.038], [0.775, 5.66, 21.226], [8.884, 3.912, 23.241], [9.09, 8.018, 16.648], [7.439, 7.411, 21.718], [2.193, 3.908, 21.71], [0.72, 1.389, 14.891], [1.493, 3.188, 15.623], [3.388, 0.503, 17.836], [2.15, 9.121, 17.332], [4.774, 9.159, 22.816], [2.824, 5.971, 17.792], [7.464, 3.838, 19.646], [10.098, 0.139, 18.945], [6.266, 2.618, 15.157], [2.192, 0.41, 21.709], [10.028, 5.66, 22.813], [1.982, 7.488, 19.651], [6.072, 3.909, 23.186], [0.946, 4.547, 16.984], [4.775, 5.658, 22.816], [6.027, 2.159, 21.231], [1.479, -0.419, 15.461], [9.684, 5.196, 18.825], [4.663, 9.451, 18.096], [3.63, 7.409, 23.238], [1.868, 2.111, 17.535], [0.823, 0.41, 23.181], [6.964, 0.446, 19.479], [4.252, 2.083, 18.716], [10.116, 9.422, 15.871], [10.903, 1.929, 18.992], [3.302, 9.16, 21.426], [8.552, 9.16, 21.429], [6.071, 7.409, 23.191], [5.714, 3.932, 11.015], [8.036, 5.635, 19.399], [9.478, 1.974, 13.669], [7.708, 3.84, 15.31], [1.207, 9.395, 12.126], [7.941, 5.444, 13.918], [9.785, 6.799, 10.638], [9.226, 4.411, 16.805], [10.387, 7.612, 18.118], [4.957, 5.988, 16.365], [5.37, 3.895, 13.981], [4.169, 8.032, 15.245], [3.459, 3.644, 16.006], [0.48, 4.597, 13.158], [7.369, 5.609, 17.6], [4.046, 5.294, 14.526], [9.984, 0.367, 12.312], [9.706, 5.674, 12.458], [6.228, 9.526, 14.377], [3.979, 5.99, 12.144]]}, "run_times": ["melt and quench of 2 cells with the learned potential PET-MAD, 64 runs (164 atoms): 2,304 to 6,166 s each on 4 vCPUs (AMD EPYC, Intel Xeon).", "r²SCAN relaxation, 128 runs (164 atoms): 111 to 1,505 s each on 16 vCPUs (AMD EPYC, Intel Xeon).", "HSE06 single point, 4 runs (164 atoms): 470 to 1,416 s each on 16 vCPUs (AMD EPYC, Intel Xeon)."]}